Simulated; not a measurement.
{"material": "amorphous B₀.₅Be₀.₅O₀.₉₁N₀.₂₃ on 4H-SiC", "family": "amorphous insulators on GaN and silicon carbide", "design": {"channel": "4H-SiC", "host": "B", "guest": "Be", "share": 0.5, "nitrogen": 0.2}, "what": "one cell of amorphous B₀.₅Be₀.₅O₀.₉₁N₀.₂₃", "formula": "Be34B34N16O61", "method": "Quenched from the melt with the learned potential PET-MAD, which also gave the vibrations, and relaxed with its cell in r²SCAN (our DFT code). The gap with vibrations is from one snapshot, so its difference from the gap at rest is noisy. A gap is at Γ. It passes over one filled level for every 20 anions, and up to as many empty ones that are spread over fewer than ten atoms. The optical permittivity is from r²SCAN in VASP.", "check_against_measurements": {"summary": "Barriers for holes were compared with 18 photoemission values from three groups, mostly of simple oxides on GaN. A change of insulator within one group's values was 0.63 eV off, against 1.03 eV for predicting no change, but among the metal oxides alone it was hardly better than predicting no change. Barriers for electrons failed the same check (1.6 eV off, no better than no change), and oxynitrides, the interface's own dipole and the other properties are unchecked.", "properties": {"barrier for holes": {"bar": "missed, with an error in a change of 0.63 eV, where 0.5 was allowed and predicting no change gives 1.03", "least_change_taken_as_resolved": "0.65 eV"}}, "failed": {"barrier for electrons": "an error in a change of 1.63 eV, against a bar of 0.50 and 1.60 for predicting no change"}}, "known_limit": "Against 12 measured cases on GaN and SiC, ten of this method's conduction edges were within about 0.8 eV, as often high as low. MgO's was about 3 eV too low, and that of an oxide of Al and Ti 1.5 eV too high. So a change in the barrier for electrons between insulators was no better than predicting none.", "caveats": ["By our own rule, a cell is partly crystallised if its cations' strongest Bragg peak is over half a perfect crystal's. Glassy ones have 0.15 to 0.4 of it, and some lie between.", "The hybrid's gaps of these glasses can miss those of real films by about 2 eV either way. Silica's is 9.9 eV against a measured 8.9 (Afanas'ev and Stesmans, 2000), and MgO's barriers on GaN are 2.3 eV for holes and 0.1 for electrons, against a measured 1.2 and 2.8 (Supardan and colleagues, 2019)."], "quench_ps": 15.0, "partly_crystallised": false, "density_g_cm3": 2.075, "optical_permittivity_zz": 2.55, "gap_ev": {"r2scan": 5.016, "hse06": 6.052, "dielectric_dependent_pbe0": 8.104, "dielectric_dependent_pbe0_with_vibrations": 7.732}, "cations": {"B": {"anions_around": 3.0, "median_bond_angstrom": 1.396}, "Be": {"anions_around": 3.5, "median_bond_angstrom": 1.611}}, "largest_force_left_ev_angstrom": 0.044, "structure_from_learned_potential": {"lattice_angstrom": [[11.43, 0.0, 0.0], [0.0, 11.43, 0.0], [0.0, 0.0, 11.43]], "sites_fractional": [["O", 0.9759, 0.3411, 0.0287], ["O", 0.3213, 0.5492, 0.9296], ["O", 0.6067, 0.8749, 0.0142], ["Be", 0.0069, 0.4627, 0.3346], ["O", 0.6527, 0.1901, 0.4991], ["N", 0.8904, 0.9188, 0.2741], ["B", 0.8183, 0.5863, 0.3807], ["B", 0.7556, 0.9742, 0.7758], ["O", 0.6642, 0.8865, 0.7713], ["Be", 0.2731, 0.2465, 0.5967], ["B", 0.1814, 0.3369, 0.3977], ["Be", 0.6047, 0.5273, 0.6586], ["B", 0.9309, 0.6227, 0.5058], ["Be", 0.371, 0.9964, 0.4287], ["B", 0.7187, 0.112, 0.4416], ["B", 0.7393, 0.6138, 0.9562], ["Be", 0.3838, 0.6134, 0.55], ["O", 0.5495, 0.4027, 0.9942], ["B", 0.8041, 0.4118, 0.596], ["B", 0.3862, 0.1412, 0.2763], ["O", 0.0715, 0.8591, 0.1311], ["B", 0.059, 0.3703, 0.7303], ["O", 0.6227, 0.2292, 0.1481], ["O", 0.4714, 0.5113, 0.5996], ["Be", 0.0782, 0.1522, 0.6165], ["Be", 0.32, 0.6787, 0.9514], ["B", 0.1922, 0.9407, 0.9105], ["B", 0.8159, 0.8448, 0.2244], ["O", 0.8009, 0.0337, 0.4782], ["Be", 0.214, 0.8492, 0.3756], ["B", 0.4493, 0.1733, 0.9184], ["N", 0.7375, 0.7771, 0.1781], ["O", 0.9969, 0.6772, 0.8234], ["O", 0.4385, 0.7127, 0.462], ["O", 0.804, 0.9477, 0.8929], ["Be", 0.9906, 0.3328, 0.5221], ["Be", 0.8186, 0.0093, 0.3423], ["O", 0.8646, 0.3587, 0.509], ["Be", 0.0283, 0.9113, 0.2553], ["N", 0.8424, 0.1493, 0.9414], ["O", 0.05, 0.2908, 0.6383], ["O", 0.2764, 0.8294, 0.2373], ["O", 0.2556, 0.5521, 0.5432], ["O", 0.5004, 0.0496, 0.7057], ["N", 0.8136, 0.3258, 0.1368], ["O", 0.0471, 0.101, 0.496], ["B", 0.434, 0.3974, 0.5969], ["O", 0.5059, 0.8195, 0.2383], ["Be", 0.9769, 0.9636, 0.6663], ["O", 0.3183, 0.6176, 0.2389], ["Be", 0.2339, 0.4653, 0.6412], ["O", 0.9867, 0.4469, 0.2091], ["O", 0.1698, 0.727, 0.7535], ["B", 0.3671, 0.3239, 0.7909], ["B", 0.1792, 0.0562, 0.7329], ["O", 0.6844, 0.4298, 0.5731], ["O", 0.6329, 0.3892, 0.2576], ["Be", 0.1578, 0.6347, 0.5028], ["B", 0.3078, 0.3244, 0.2343], ["N", 0.2372, 0.9694, 0.0202], ["O", 0.4496, 0.067, 0.5092], ["O", 0.8463, 0.9617, 0.6903], ["O", 0.112, 0.4792, 0.7077], ["B", 0.0296, 0.8982, 0.0249], ["B", 0.7012, 0.3175, 0.178], ["O", 0.9514, 0.9865, 0.0284], ["Be", 0.4134, 0.5251, 0.2465], ["B", 0.5994, 0.4938, 0.0258], ["O", 0.0369, 0.3324, 0.8396], ["B", 0.7593, 0.1859, 0.8569], ["N", 0.7527, 0.5579, 0.286], ["N", 0.0226, 0.6598, 0.5782], ["O", 0.2378, 0.9866, 0.8071], ["B", 0.7252, 0.7062, 0.5615], ["N", 0.8066, 0.6346, 0.498], ["N", 0.3337, 0.36, 0.6685], ["B", 0.3978, 0.8072, 0.5346], ["Be", 0.6067, 0.8207, 0.1415], ["N", 0.6616, 0.5896, 0.0513], ["B", 0.3355, 0.0421, 0.0332], ["B", 0.0527, 0.9875, 0.4622], ["O", 0.3481, 0.1481, 0.9762], ["B", 0.2928, 0.7147, 0.1847], ["O", 0.4046, 0.3892, 0.207], ["B", 0.9241, 0.3837, 0.1389], ["O", 0.1436, 0.4517, 0.9799], ["O", 0.7665, 0.7228, 0.9118], ["N", 0.138, 0.7475, 0.4304], ["O", 0.7106, 0.1041, 0.7775], ["Be", 0.6072, 0.1497, 0.2546], ["O", 0.8149, 0.5341, 0.9028], ["N", 0.0, 0.8946, 0.5386], ["O", 0.4298, 0.9947, 0.097], ["O", 0.2455, 0.271, 0.4694], ["B", 0.0536, 0.7779, 0.513], ["Be", 0.2118, 0.858, 0.1074], ["B", 0.0581, 0.3776, 0.9485], ["O", 0.0703, 0.3791, 0.4238], ["O", 0.5409, 0.0933, 0.9271], ["O", 0.7278, 0.8262, 0.5542], ["O", 0.7113, 0.0956, 0.3197], ["Be", 0.5044, 0.1873, 0.4628], ["B", 0.0847, 0.7604, 0.8383], ["O", 0.319, 0.8852, 0.4731], ["N", 0.5323, 0.5745, 0.2964], ["Be", 0.8295, 0.9207, 0.5592], ["Be", 0.619, 0.8223, 0.6566], ["Be", 0.6962, 0.8479, 0.9101], ["Be", 0.0652, 0.6176, 0.707], ["O", 0.3516, 0.759, 0.8472], ["O", 0.7195, 0.2997, 0.8543], ["O", 0.3437, 0.7383, 0.6359], ["Be", 0.6273, 0.3212, 0.5296], ["Be", 0.7568, 0.4379, 0.805], ["Be", 0.5336, 0.9837, 0.0068], ["Be", 0.4929, 0.7076, 0.3307], ["O", 0.2252, 0.1366, 0.6574], ["O", 0.6213, 0.4734, 0.7845], ["Be", 0.8721, 0.6513, 0.8576], ["O", 0.2723, 0.7333, 0.067], ["Be", 0.8639, 0.2572, 0.0233], ["O", 0.3625, 0.0244, 0.2999], ["Be", 0.568, 0.1207, 0.7894], ["Be", 0.7238, 0.6404, 0.1765], ["O", 0.9461, 0.5705, 0.3907], ["B", 0.8677, 0.0301, 0.9538], ["B", 0.2543, 0.4554, 0.9274], ["Be", 0.4037, 0.9121, 0.2172], ["N", 0.4907, 0.1948, 0.3188], ["O", 0.0583, 0.0543, 0.7227], ["Be", 0.5829, 0.3594, 0.856], ["O", 0.1095, 0.957, 0.3562], ["B", 0.4822, 0.0001, 0.6069], ["O", 0.4917, 0.3153, 0.5308], ["B", 0.2964, 0.7469, 0.747], ["N", 0.0886, 0.859, 0.9124], ["B", 0.6352, 0.5131, 0.2893], ["O", 0.2182, 0.377, 0.2906], ["O", 0.8483, 0.4414, 0.7014], ["O", 0.6407, 0.6696, 0.6378], ["O", 0.2858, 0.3525, 0.8735], ["O", 0.4965, 0.8779, 0.5903], ["N", 0.4709, 0.2586, 0.826], ["O", 0.3031, 0.2051, 0.2176], ["Be", 0.5175, 0.3107, 0.2325]]}, "structure_after_r2scan": {"lattice_angstrom": [[11.71, 0.349, 0.307], [0.349, 11.095, -0.083], [0.307, -0.083, 11.564]], "sites_fractional": [["O", 0.9659, 0.3399, 0.0221], ["O", 0.2939, 0.5476, 0.9206], ["O", 0.6073, 0.885, 0.0233], ["Be", 0.0152, 0.4415, 0.3334], ["O", 0.6485, 0.1846, 0.4894], ["N", 0.8935, 0.8764, 0.285], ["B", 0.8322, 0.5761, 0.3847], ["B", 0.756, 0.9711, 0.7817], ["O", 0.6677, 0.8836, 0.779], ["Be", 0.2802, 0.2385, 0.5957], ["B", 0.192, 0.3342, 0.403], ["Be", 0.6048, 0.5288, 0.655], ["B", 0.9408, 0.6217, 0.4998], ["Be", 0.3638, 0.01, 0.4328], ["B", 0.7191, 0.1007, 0.4362], ["B", 0.7466, 0.608, 0.9624], ["Be", 0.3828, 0.6181, 0.5518], ["O", 0.5418, 0.4141, 0.9931], ["B", 0.8054, 0.394, 0.5853], ["B", 0.3901, 0.151, 0.2785], ["O", 0.074, 0.8615, 0.133], ["B", 0.0494, 0.3768, 0.7204], ["O", 0.6385, 0.223, 0.1586], ["O", 0.4696, 0.5165, 0.6072], ["Be", 0.0812, 0.154, 0.6226], ["Be", 0.3078, 0.6774, 0.9463], ["B", 0.1872, 0.9423, 0.9135], ["B", 0.8138, 0.819, 0.2308], ["O", 0.8075, 0.0297, 0.4746], ["Be", 0.2181, 0.8584, 0.3743], ["B", 0.4373, 0.1812, 0.915], ["N", 0.724, 0.7735, 0.1907], ["O", 0.9921, 0.6887, 0.8178], ["O", 0.4406, 0.7146, 0.46], ["O", 0.8035, 0.9418, 0.895], ["Be", 0.9932, 0.2812, 0.5051], ["Be", 0.8157, 0.9772, 0.346], ["O", 0.8681, 0.3293, 0.5013], ["Be", 0.026, 0.8969, 0.2622], ["N", 0.8395, 0.1473, 0.9398], ["O", 0.0494, 0.2925, 0.6334], ["O", 0.2755, 0.8439, 0.2347], ["O", 0.2607, 0.5554, 0.5421], ["O", 0.5231, 0.0632, 0.6892], ["N", 0.8266, 0.3058, 0.154], ["O", 0.035, 0.1208, 0.5015], ["B", 0.4342, 0.4011, 0.5959], ["O", 0.4998, 0.8328, 0.2399], ["Be", 0.9747, 0.9668, 0.6666], ["O", 0.3511, 0.6356, 0.2404], ["Be", 0.2311, 0.4659, 0.6361], ["O", 0.0012, 0.4168, 0.2101], ["O", 0.1636, 0.7339, 0.7461], ["B", 0.3573, 0.3283, 0.7872], ["B", 0.1752, 0.052, 0.7327], ["O", 0.6878, 0.4247, 0.5637], ["O", 0.6467, 0.3764, 0.2833], ["Be", 0.1636, 0.6372, 0.4952], ["B", 0.3263, 0.3467, 0.2479], ["N", 0.2288, 0.9771, 0.0189], ["O", 0.4386, 0.0782, 0.5125], ["O", 0.8472, 0.9597, 0.6937], ["O", 0.1067, 0.4837, 0.6994], ["B", 0.0252, 0.8959, 0.0314], ["B", 0.7161, 0.303, 0.1974], ["O", 0.9333, 0.9756, 0.0376], ["Be", 0.4443, 0.5372, 0.2434], ["B", 0.6042, 0.493, 0.0269], ["O", 0.018, 0.3439, 0.8296], ["B", 0.7561, 0.187, 0.8617], ["N", 0.7679, 0.5444, 0.2968], ["N", 0.0266, 0.6651, 0.5682], ["O", 0.2322, 0.9846, 0.8082], ["B", 0.7315, 0.7059, 0.5623], ["N", 0.8187, 0.6306, 0.5005], ["N", 0.3351, 0.3585, 0.6641], ["B", 0.3961, 0.8139, 0.5334], ["Be", 0.6053, 0.8314, 0.1484], ["N", 0.6734, 0.5776, 0.0575], ["B", 0.323, 0.0487, 0.0286], ["B", 0.0431, 0.0021, 0.4596], ["O", 0.3362, 0.1555, 0.971], ["B", 0.3067, 0.7261, 0.1832], ["O", 0.4268, 0.4004, 0.2204], ["B", 0.9309, 0.3659, 0.1451], ["O", 0.1161, 0.4624, 0.9664], ["O", 0.7721, 0.7234, 0.9302], ["N", 0.1453, 0.754, 0.4232], ["O", 0.709, 0.103, 0.7873], ["Be", 0.6127, 0.1319, 0.2545], ["O", 0.8166, 0.5306, 0.889], ["N", 0.9996, 0.9053, 0.5352], ["O", 0.4135, 0.0006, 0.0937], ["O", 0.2555, 0.2633, 0.4706], ["B", 0.0566, 0.7853, 0.5048], ["Be", 0.2099, 0.8658, 0.1081], ["B", 0.0378, 0.3849, 0.9374], ["O", 0.0751, 0.3509, 0.4156], ["O", 0.5278, 0.0935, 0.9221], ["O", 0.7333, 0.8301, 0.561], ["O", 0.7082, 0.0651, 0.3196], ["Be", 0.5052, 0.1891, 0.4588], ["B", 0.0798, 0.7663, 0.836], ["O", 0.3167, 0.8949, 0.4728], ["N", 0.5626, 0.5865, 0.2817], ["Be", 0.8348, 0.921, 0.5629], ["Be", 0.6227, 0.8252, 0.663], ["Be", 0.6988, 0.8489, 0.9205], ["Be", 0.0616, 0.6262, 0.6976], ["O", 0.336, 0.7571, 0.842], ["O", 0.7126, 0.3035, 0.8591], ["O", 0.3389, 0.7463, 0.6326], ["Be", 0.6276, 0.322, 0.5167], ["Be", 0.7529, 0.4355, 0.796], ["Be", 0.5226, 0.9893, 0.0088], ["Be", 0.4949, 0.7169, 0.3274], ["O", 0.2209, 0.1314, 0.6559], ["O", 0.6194, 0.4777, 0.7789], ["Be", 0.8737, 0.6537, 0.8599], ["O", 0.2814, 0.7358, 0.0694], ["Be", 0.8636, 0.2518, 0.0256], ["O", 0.3551, 0.0375, 0.3056], ["Be", 0.5713, 0.1198, 0.7904], ["Be", 0.6942, 0.634, 0.1986], ["O", 0.9598, 0.5618, 0.3872], ["B", 0.8607, 0.0237, 0.957], ["B", 0.2271, 0.4564, 0.9165], ["Be", 0.3953, 0.9248, 0.2172], ["N", 0.4956, 0.1886, 0.3169], ["O", 0.0577, 0.0509, 0.721], ["Be", 0.5765, 0.3689, 0.8543], ["O", 0.0957, 0.9713, 0.3517], ["B", 0.483, 0.0085, 0.6025], ["O", 0.4944, 0.3239, 0.5188], ["B", 0.2866, 0.7509, 0.7427], ["N", 0.0893, 0.8599, 0.9185], ["B", 0.6555, 0.5053, 0.303], ["O", 0.2409, 0.4032, 0.3153], ["O", 0.8416, 0.4275, 0.6891], ["O", 0.6422, 0.6718, 0.6331], ["O", 0.2617, 0.3494, 0.8604], ["O", 0.4903, 0.8823, 0.5906], ["N", 0.462, 0.2712, 0.8291], ["O", 0.3166, 0.2266, 0.2203], ["Be", 0.5331, 0.3077, 0.2428]]}, "run_times": ["r²SCAN and HSE06 on the channel's crystal in our DFT code (8 atoms): 8 s on 16 vCPUs (Intel Xeon).", "melt, quench and vibrations of the glass with PET-MAD, 6 runs (145 atoms): 2,279 to 2,402 s each on 4 vCPUs (AMD EPYC, Intel Xeon).", "r²SCAN relaxation of the glass in our DFT code, 6 runs (145 atoms): 237 to 448 s each on 16 vCPUs (Intel Xeon).", "levels of the glass in our DFT code, once with HSE06 and twice with dielectric-dependent PBE0, 6 runs (145 atoms): 210 to 900 s each on 16 vCPUs (Intel Xeon).", "melt and quench of the insulator on the channel with PET-MAD, 10 runs (316 atoms): 1,081 to 1,471 s each on 16 vCPUs (AMD EPYC, Intel Xeon).", "r²SCAN relaxation of the stack in our DFT code, 10 runs (412 atoms): 221 to 407 s each on 16 vCPUs (Intel Xeon)."]}